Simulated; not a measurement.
{"formula": "LiGaBr3", "space_group": "P2_1/m", "property": "electric field gradients and quadrupole couplings", "method": {"name": "r²SCAN+rVV10", "program": "dft", "known_error": "In our tests on 74 crystals, 83 quadrupole couplings of various elements lay typically 10% from the measured ones, and within 25% four times in five, though small ones can be far off."}, "notes": ["The gradients are for atoms at rest. Vzz is the tensor's principal value of largest size. A coupling is the size of eQVzz/h, for the isotope's tabulated quadrupole moment Q (Stone, IAEA, INDC(NDS)-0833, 2021). A site's number counts its element's sites in the structure's order.", "The remaining notes are on the crystal's structure and ground state.", "The gap of a halide in r²SCAN+rVV10 is typically 25 to 35% too narrow, by our tests."], "caution": "Some of these results are doubtful; see the notes after them.", "values": {"sites": {"Li1": {"Vzz_1e21_V_per_m2": -0.046, "asymmetry": 0.78, "isotope": "7Li", "quadrupole_coupling_size_MHz": 0.044, "highest_NQR_line_MHz": 0.024}, "Li2": {"Vzz_1e21_V_per_m2": -0.031, "asymmetry": 0.89, "isotope": "7Li", "quadrupole_coupling_size_MHz": 0.03, "highest_NQR_line_MHz": 0.017}, "Ga1": {"Vzz_1e21_V_per_m2": -9.04, "asymmetry": 0.14, "isotope": "69Ga", "quadrupole_coupling_size_MHz": 37.4, "highest_NQR_line_MHz": 18.8}, "Ga2": {"Vzz_1e21_V_per_m2": -9.69, "asymmetry": 0.01, "isotope": "69Ga", "quadrupole_coupling_size_MHz": 40.1, "highest_NQR_line_MHz": 20.0}, "Br1": {"Vzz_1e21_V_per_m2": 32.9, "asymmetry": 0.37, "Vzz_axis": "along a (towards a neighbouring Ga)", "isotope": "79Br", "quadrupole_coupling_size_MHz": 246, "highest_NQR_line_MHz": 125}, "Br2": {"Vzz_1e21_V_per_m2": 28.6, "asymmetry": 0.53, "Vzz_axis": "towards a neighbouring Ga", "isotope": "79Br", "quadrupole_coupling_size_MHz": 213, "highest_NQR_line_MHz": 112}, "Br3": {"Vzz_1e21_V_per_m2": 29.7, "asymmetry": 0.46, "Vzz_axis": "towards a neighbouring Ga", "isotope": "79Br", "quadrupole_coupling_size_MHz": 221, "highest_NQR_line_MHz": 115}, "Br4": {"Vzz_1e21_V_per_m2": 28.5, "asymmetry": 0.49, "Vzz_axis": "towards a neighbouring Ga", "isotope": "79Br", "quadrupole_coupling_size_MHz": 213, "highest_NQR_line_MHz": 111}}}, "structure": {"cell": {"a": 6.504, "b": 10.339, "c": 7.876, "beta": 92.88}, "sites": [["Li", "2a", 0, 0, 0], ["Li", "2d", 0.5, 0, 0.5], ["Ga", "2e", 0.0242, 0.25, 0.539], ["Ga", "2e", 0.1361, 0.25, 0.254], ["Br", "2e", 0.6597, 0.25, 0.5697], ["Br", "2e", 0.8625, 0.25, 0.0388], ["Br", "4f", 0.1695, 0.0669, 0.6917], ["Br", "4f", 0.3425, 0.069, 0.1802]], "relaxed_in": "r²SCAN+rVV10", "starting_structure": "a calculated one from the Materials Project"}, "ground_state": {"method": "r²SCAN+rVV10", "program": "dft", "energy_above_hull_meV_per_atom": 0, "magnetic_order": "none"}, "notes_on_the_results": {"notes": ["By Löwdin's projections, Br1's p orbital along the axis of Vzz holds 1.59 electrons, and the two across it 1.91 each on average; Br2's p orbital along the axis of Vzz holds 1.60 electrons, and the two across it 1.91 each on average; Br3's p orbital along the axis of Vzz holds 1.60 electrons, and the two across it 1.91 each on average. These counts move charge from anions to cations, so they compare only between sites with like neighbours, and to about 0.03 electron. In our tests such counts followed large changes of a gradient, but not always those of about 10%.", "Where the asymmetry is near 1, Vzz's sign and axis say little."]}, "run_times": {"this_property": ["r²SCAN+rVV10 single point with electric field gradients (20 atoms, 72 k-points): 13 s on 16 vCPUs (AMD EPYC).", "r²SCAN+rVV10 single point (20 atoms, 72 k-points): 13 s on 16 vCPUs (AMD EPYC).", "Together these used 6.9 vCPU-minutes."]}}